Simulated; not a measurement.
{"formula": "Li2EuSiSe4", "space_group": "I-42m", "property": "magnetic ground state among collinear orders", "method": {"name": "r²SCAN", "program": "dft", "known_error": "On compounds whose moments are Eu's in our tests, it told rightly whether a magnet has a net moment or is an antiferromagnet in 40 of 65, gave a net moment to 25 of the 51 antiferromagnets, and gave moments to all 6 that have no magnetic order. Its competing phases and elements may have used any of our builds. Put on one zero, their energies agreed within 0.13 meV per atom in nine of ten, but about one magnetic run in fifty ended in another state."}, "notes": ["The moments are spins alone, and a site's is that within a sphere whose radius is about 0.4 of its atom's shortest bond.", "r²SCAN can make the volume of a compound of divalent Eu 5% too small.", "r²SCAN puts europium's filled 4f states too high, so the real gap may be much wider than r²SCAN's."], "caution": "Some of these results are doubtful; see the notes after them.", "values": {"magnetic_order": "antiferromagnetic", "kind_of_order_is_decided_in_this_method": true, "net_moment_μB_per_formula_unit": 0.0, "site_moments_μB": {"Eu": [6.92, -6.92]}, "list_of_orders": [{"order": "the ground state's order (spins opposed in all of the Eu–Eu pairs at 6.26 Å and none at 6.84 Å)", "energy_meV_per_magnetic_atom": -1.1}, {"order": "spins opposed in half of the Eu–Eu pairs at 6.26 Å and half at 6.84 Å", "energy_meV_per_magnetic_atom": -0.6}, {"order": "spins opposed in half of the Eu–Eu pairs at 6.26 Å and all at 6.84 Å", "energy_meV_per_magnetic_atom": -0.5}, {"order": "parallel spins", "energy_meV_per_magnetic_atom": 0}]}, "structure": {"cell": {"a": 6.841, "c": 7.947}, "sites": [["Li", "4d", 0, 0.5, 0.25], ["Eu", "2a", 0, 0, 0], ["Si", "2b", 0, 0, 0.5], ["Se", "8i", 0.1938, 0.1938, 0.3376]], "relaxed_in": "r²SCAN", "starting_structure": "a calculated one, made by putting other elements into a structure from the Materials Project or the Crystallography Open Database and relaxing it with the learned potential PET-OMat"}, "ground_state": {"method": "r²SCAN", "program": "dft", "energy_above_hull_meV_per_atom": 4}, "notes_on_the_results": {"notes": ["By their coarse meshes of k-points, the list's energies can be several meV off.", "Spins are opposed in all of the Eu–Eu pairs at 6.26 Å and in none at 6.84 Å. The spins form alternating (001) layers, 4.0 Å apart. The pairs that Se bridges at over 140° are Eu–Se–Eu at 6.26 Å (148°), all opposed. With its spins parallel, the net moment is 7.00 μB per formula unit, which counts the spin outside the spheres too.", "This is the lowest state found from four collinear starts. The list's distances and energies, per Eu, are from rougher runs with fewer k-points, on the structure relaxed from parallel spins. With the full k-points, and relaxed only where that promised a gain, this state lies 1.1 meV per Eu below parallel spins. Relaxing this order promised next to no gain, so its structure is the one to which the parallel start relaxed."]}}